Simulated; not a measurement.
{"formula": "CsRbSr2Bi2", "space_group": "P4mm", "property": "orbital make-up of the electronic states", "method": {"name": "r²SCAN+rVV10, with Löwdin's projections of the states", "program": "our DFT code", "known_error": "In our tests on 61 crystals, our DFT code and VASP agreed within 0.05 eV on a centre and 1 point on a share nine times in ten, but another choice of orbitals often changes a share by 10 to 60% of itself, and typically moves a centre by 0.1 eV, or by 0.3 for an early metal's d and 0.7 for a metal's p."}, "notes": ["Our DFT code projects the states on free atoms' orbitals, made orthogonal by Löwdin's method, and our own script averages over energy, so counts and shares are approximate.", "A shell's centre is the mean energy of the middle 80% of its filled states, over all its element's atoms, and its marks are the means around their 10% and 90% points. Its count includes its share of the bonds, so a formally empty shell has one too.", "Energies are from the valence-band top, and states are counted down to −17 eV. A shell may have gaps between its marks, so its centre is a mean and needn't be a level. Weight in a distant band can pull a mark far out, and the centre too.", "The shares of the highest filled and the lowest empty state are means over any states that are degenerate with them. Those within 0.3 eV can differ, since a flatter band nearby can outweigh that state.", "The empty d shell of Sr is projected on for the shares, and not for the counts.", "The empty d shell of Cs isn't projected on, so the other atoms' shares take in part of that weight.", "The d shell of Sr is wide enough to take in part of the neighbours' states, so its weight in the filled states can be too high.", "These states are calculated without spin–orbit coupling, which would split Bi 6p, Cs 5p and Rb 4p.", "The remaining notes are on the crystal's structure and ground state.", "Without spin–orbit coupling, the gap in r²SCAN+rVV10 of a compound of Pb, Bi or Po can be far wider than the real one, as it is in PbTe and Bi₂Te₃.", "With spin–orbit coupling a gap in r²SCAN+rVV10 is usually too narrow, so it needn't be nearer the real one than the gap without."], "caution": "Some of these results are doubtful; see the notes after them.", "structure": {"cell": {"a": 5.72, "c": 8.821}, "sites": [["Cs", "1a", 0, 0, 0], ["Rb", "1b", 0.5, 0.5, 0.2622], ["Sr", "2c", 0.5, 0, 0.6323], ["Bi", "1a", 0, 0, 0.4305], ["Bi", "1b", 0.5, 0.5, 0.836]], "relaxed_in": "r²SCAN+rVV10", "starting_structure": "a calculated one from the Open Quantum Materials Database"}, "values": {"filled_shells": {"Cs 5p": {"electrons_per_atom": 6.0, "centre_eV": -9.28, "lower_mark_eV": -9.5, "upper_mark_eV": -8.9}, "Rb 4p": {"electrons_per_atom": 6.0, "centre_eV": -12.08, "lower_mark_eV": -12.1, "upper_mark_eV": -12.0}, "Bi 6s": {"electrons_per_atom": 1.8, "centre_eV": -9.14, "lower_mark_eV": -9.5, "upper_mark_eV": -8.9}, "Bi 6p": {"electrons_per_atom": 4.8, "centre_eV": -0.53, "lower_mark_eV": -1.3, "upper_mark_eV": -0.2}}, "shares_within_0.3_eV_of_the_valence_band_top_percent": {"Bi 6p": 81, "Sr 4d": 14, "the rest": 5}, "shares_within_0.3_eV_of_the_conduction_band_bottom_percent": {"Bi 6s": 20, "Bi 6p": 5, "Sr 4d": 4, "the rest": 70}, "shares_of_the_highest_filled_state_percent": {"Bi 6p": 94, "the rest": 5}, "shares_of_the_lowest_empty_state_percent": {"Bi 6s": 22, "Sr 4d": 1, "Bi 6p": 1, "the rest": 76}}, "ground_state": {"method": "r²SCAN+rVV10", "program": "our DFT code", "energy_above_hull_meV_per_atom": 15, "magnetic_order": "none"}, "notes_on_the_results": {"notes": ["The highest energy at which Cs 5p holds most of the states is −9.13 eV, with no empty range between that and the next filled states. The highest energy at which Rb 4p holds most of the states is −12.03 eV, and the next band begins 2.35 eV above that.", "The rest of the states lies in shells that aren't named, such as most elements' outer s, or in no orbital, as between the atoms. At the conduction-band bottom it is so large that the named shells are a poor description. Most metals' empty p shells aren't projected on, so their neighbours' counts and shares take in part of that weight."]}, "run_times": {"this_property": ["Our DFT code, r²SCAN+rVV10 single point with density of states, 2 runs (6 atoms, 75 k-points, 700-point k-mesh for the density of states): 10 to 28 s each on 16 vCPUs.", "Of these, the runs added for the analysis of the shells (methods run: r²SCAN+rVV10) used 2.7 vCPU-minutes.", "Of these, the runs added for the analysis of the band edges (methods run: r²SCAN+rVV10) used 7.5 vCPU-minutes.", "A calculation may also rest on runs that weren't added for it."]}}